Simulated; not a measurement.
{"formula": "La6BiSe4", "space_group": "Cmcm", "property": "electric field gradients and quadrupole couplings", "method": {"name": "r²SCAN+rVV10", "program": "dft", "known_error": "In our tests on 74 crystals, none a known magnet or with a U, 83 quadrupole couplings lay typically 10% from the measured ones, but small ones can be far off, and in four salts with nearly degenerate d orbitals Fe's Mössbauer splittings were mostly 1.6 to 3 times too large."}, "notes": ["The gradients are for atoms at rest. Vzz is the tensor's principal value of largest size. A coupling is the size of eQVzz/h, for the isotope's tabulated quadrupole moment Q (Stone, IAEA, INDC(NDS)-0833, 2021, and for Bi arXiv:2503.19488). A site's number counts its element's sites in the structure's order. The gradients are calculated with harder PAW data than usual, which can change the gradients at elements other than Bi by about a tenth.", "Spin–orbit coupling is left out, which can move the gradients at and beside Bi. In our tests it moved some heavy elements' by next to nothing, and Bi's in Bi₂Se₃ by over half.", "The gradients are those of the magnetic state, whose order, uneven filling of the orbitals or slight distortion can give a site a gradient or an asymmetry that the structure's symmetry forbids. Where it makes a site's atoms differ, the largest is given. An NQR line leaves out the hyperfine field of that order, which would split it."], "caution": "Some of these results are doubtful; see the notes after them.", "structure": {"cell": {"a": 4.357, "b": 14.106, "c": 21.856}, "sites": [["La", "4a", 0, 0, 0], ["La", "4c", 0, 0.1615, 0.25], ["La", "8f", 0, 0.2677, 0.5914], ["La", "8f", 0, 0.4534, 0.1613], ["Bi", "4c", 0, 0.8336, 0.25], ["Se", "8f", 0, 0.0908, 0.123], ["Se", "8f", 0, 0.3597, 0.0367]], "relaxed_in": "r²SCAN+rVV10", "starting_structure": "a calculated one from the Alexandria database"}, "values": {"sites": {"La1": {"Vzz_1e21_V_per_m2": -3.45, "asymmetry": 0.18, "isotope": "139La", "quadrupole_coupling_size_MHz": 17.2, "highest_NQR_line_MHz": 3.67}, "La2": {"Vzz_1e21_V_per_m2": -5.51, "asymmetry": 0.6, "isotope": "139La", "quadrupole_coupling_size_MHz": 27.5, "highest_NQR_line_MHz": 5.66}, "La3": {"Vzz_1e21_V_per_m2": 5.14, "asymmetry": 0.13, "isotope": "139La", "quadrupole_coupling_size_MHz": 25.6, "highest_NQR_line_MHz": 5.48}, "La4": {"Vzz_1e21_V_per_m2": 2.86, "asymmetry": 0.16, "isotope": "139La", "quadrupole_coupling_size_MHz": 14.3, "highest_NQR_line_MHz": 3.05}, "Bi": {"Vzz_1e21_V_per_m2": -23.8, "asymmetry": 0.52, "Vzz_axis": "along a", "isotope": "209Bi", "quadrupole_coupling_size_MHz": 243, "highest_NQR_line_MHz": 39.5}, "Se1": {"Vzz_1e21_V_per_m2": -2.33, "asymmetry": 0.34}, "Se2": {"Vzz_1e21_V_per_m2": 0.91, "asymmetry": 0.9}}}, "ground_state": {"method": "r²SCAN+rVV10", "program": "dft", "energy_above_hull_meV_per_atom": 48, "magnetic_order": "antiferromagnetic"}, "notes_on_the_results": {"notes": ["At La1, La2, La3, La4, Se1 and Se2, a coarser mesh of k-points may change the gradient by up to a quarter, or by 0.04 × 10²¹ V/m² where it is small.", "Where the asymmetry is near 1, Vzz's sign and axis say little.", "The remaining notes are on the crystal's structure and ground state.", "DFT often gives a metal weak moments that the real one lacks, so this one's may not be real."]}, "run_times": {"this_property": ["r²SCAN+rVV10 single point with electric field gradients, 2 runs (44 atoms, spin-polarised, 800 eV cutoff): 14 min (40 k-points) and 19 min (84 k-points) on 32 vCPUs (Intel Xeon).", "r²SCAN+rVV10 single point, 2 runs (44 atoms, 80 k-points, spin-polarised): 20 to 31 min each on 16 vCPUs (Intel Xeon).", "Together these used 31 vCPU-hours."]}}